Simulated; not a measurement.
{"material": "amorphous Si₀.₇Zr₀.₃O₂ on monolayer MoS₂", "family": "amorphous insulators on monolayer channels", "design": {"channel": "MoS2", "host": "Si", "guest": "Zr", "share": 0.3, "nitrogen": 0}, "what": "one periodic stack of amorphous Si₀.₇Zr₀.₃O₂ and monolayer MoS₂, with two interfaces", "formula": "Mo12Zr12H8O84S24Si28", "method": "A stack is periodic, with one perfect trigonal prismatic sheet of 12 formula units between the two faces of a film of the insulator. The film was melted and quenched alone by the learned potential PET-MAD, with every mass set to 25 u, and four hydrogens on each face, which extra anions balance (two H₂O in an oxide). Restraints kept it within 21 Å, the anions apart, and each hydrogen on an anion near its face. That potential, with D3's dispersion, laid the sheet on the film and set the stack's height. Then r²SCAN+rVV10 relaxed its atoms for up to about eight steps at Γ, and r²SCAN at one other k-point lined up the sheet and the film's middle by the potentials at their atoms. The insulator's edges are medians over 6 cells of the glass alone, which PET-MAD quenched and r²SCAN relaxed. They are from PBE0 with 1/ε∞ of exact exchange, in one snapshot of PET-MAD's zero-point and 300 K vibrations. The sheet is cut from the 2H crystal, as r²SCAN+rVV10 relaxes that. Its edges are the free sheet's in HSE06, each moved as spin–orbit coupling moves r²SCAN's. The code is our DFT code, but for the crystal, the spin–orbit shifts and the glass's ε∞, which are VASP's.", "check_against_measurements": {"summary": "This method failed its check, against 20 barriers for holes by photoemission on MoS₂ and WS₂ of one or more layers. A change of insulator was 1.31 eV off (root mean square), where 0.5 was allowed and predicting no change gives 1.28. The values were 1.0 eV off, and the worst, one each of TiO₂ and ZnO, 2.5 eV. Three changes of channel on silica were 0.95 eV off, against 0.57. Six conduction edges by internal photoemission were from 0.4 eV too low to 1.4 eV too high. These figures are from before hydrogen was tethered to the anions in the melt. The channel's gap, which the barrier for electrons subtracts, is unchecked, as are the density, the permittivity and the bonds.", "properties": {}}, "caveats": ["The barriers rest on the dipoles of the film's faces, which the potential and the assumed amount of hydrogen set, and the standard errors leave that out. The potential feels no long-range field, and nothing keeps a film unpolarised. So a stack's barriers are for the film's middle, between faces whose own can differ by 2 eV. An insulator that is grown on a sheet may meet it quite differently, and its screening of the sheet's gap isn't included.", "A stack has a gap if r²SCAN gives it over 0.3 eV at its one k-point. The others are averaged in, and the mean is unsound if they are the majority.", "By our own rule, a cell is partly crystallised if its cations' strongest Bragg peak is over half a perfect crystal's. Glassy ones have 0.15 to 0.4 of it, and some lie between.", "The hybrid's gaps of these glasses can miss those of real films by about 2 eV either way. Silica's is 9.9 eV against a measured 8.9 (Afanas'ev and Stesmans, 2000).", "The quick quench leaves defects in some films, such as molecules of water, or silicon with under four anions."], "against_photoemission": "This very pair wasn't compared. In the check's SiO₂ on monolayer MoS₂, the insulator's conduction edge over the channel's valence edge is 1.41 eV above one group's measured value. In the check's SiO₂ on multilayer MoS₂, the insulator's conduction edge over the channel's valence edge is 0.97 eV above one group's measured value. This design may miss by another amount.", "this_stack": {"electron_barrier_ev": 2.604, "hole_barrier_ev": 3.497, "r2scan_gap_at_one_k_point_ev": 2.132}, "mean_of_all_stacks": {"electron_barrier_ev": 2.705, "hole_barrier_ev": 3.397, "percent_with_a_gap": 100.0}, "partly_crystallised": false, "strongest_bragg_peak_of_the_cations": 0.249, "closest_pair_across_without_hydrogen": {"atoms": "S–O", "angstrom": 2.95}, "hydrogens_on_no_anion": 0, "oxygens_with_two_or_more_hydrogens": 0, "silicons_with_under_four_anions": 0, "quench_ps": 13.8, "structure_from_learned_potential": {"lattice_angstrom": [[11.0, 0.0, 0.0], [-5.5, 9.526, 0.0], [0.0, 0.0, 27.327]], "sites_fractional": [["Mo", 0.162, 0.6592, 0.0557], ["S", 0.8291, 0.3257, 0.9984], ["S", 0.8288, 0.3259, 0.1123], ["Mo", 0.3286, 0.9928, 0.0553], ["S", 0.9961, 0.6591, 0.9985], ["S", 0.9956, 0.6597, 0.1123], ["Mo", 0.1615, 0.1592, 0.0554], ["S", 0.8295, 0.8266, 0.9984], ["S", 0.8288, 0.826, 0.1119], ["Mo", 0.3287, 0.4922, 0.0555], ["S", 0.9956, 0.1594, 0.9984], ["S", 0.9955, 0.1593, 0.1123], ["Mo", 0.496, 0.8267, 0.0552], ["S", 0.1631, 0.4933, 0.999], ["S", 0.1624, 0.4928, 0.1124], ["Mo", 0.4949, 0.3252, 0.0545], ["S", 0.1622, 0.9932, 0.9984], ["S", 0.1619, 0.9929, 0.1122], ["Mo", 0.6628, 0.6589, 0.0549], ["S", 0.3273, 0.3255, 0.9984], ["S", 0.3291, 0.3258, 0.112], ["Mo", 0.8295, 0.9932, 0.0553], ["S", 0.4955, 0.659, 0.9985], ["S", 0.4963, 0.6599, 0.1118], ["Mo", 0.6627, 0.1592, 0.0552], ["S", 0.3274, 0.8255, 0.9991], ["S", 0.3293, 0.8268, 0.1123], ["Mo", 0.8294, 0.4924, 0.0554], ["S", 0.4958, 0.1585, 0.998], ["S", 0.4958, 0.16, 0.1118], ["Mo", 0.9958, 0.8259, 0.0553], ["S", 0.6641, 0.4927, 0.9984], ["S", 0.6601, 0.4908, 0.111], ["Mo", 0.9956, 0.3255, 0.0554], ["S", 0.6635, 0.9932, 0.9984], ["S", 0.6627, 0.9931, 0.1121], ["Si", 0.644, 0.6519, 0.317], ["O", 0.3994, 0.5921, 0.7592], ["O", 0.3499, 0.8372, 0.4648], ["Zr", 0.8535, 0.3359, 0.6173], ["O", 0.3429, 0.2751, 0.2468], ["O", 0.6773, 0.8025, 0.297], ["O", 0.6737, 0.3382, 0.6086], ["O", 0.7754, 0.8931, 0.405], ["Si", 0.512, 0.4408, 0.8424], ["Si", 0.8226, 0.6046, 0.6874], ["O", 0.2835, 0.1195, 0.4076], ["Si", 0.3824, 0.0908, 0.6525], ["O", 0.5497, 0.9163, 0.5472], ["O", 0.1534, 0.7563, 0.8468], ["O", 0.0931, 0.3924, 0.408], ["Si", 0.6771, 0.7347, 0.4229], ["O", 0.9974, 0.1248, 0.73], ["Zr", 0.0311, 0.4922, 0.7391], ["O", 0.3369, 0.0963, 0.5976], ["O", 0.892, 0.2844, 0.7604], ["O", 0.6716, 0.8964, 0.6193], ["Si", 0.9164, 0.2042, 0.7138], ["Zr", 0.573, 0.0189, 0.7199], ["Si", 0.3847, 0.7136, 0.7338], ["O", 0.165, 0.9013, 0.5381], ["O", 0.4593, 0.4122, 0.6046], ["O", 0.9503, 0.5105, 0.8068], ["Zr", 0.9827, 0.0334, 0.7946], ["O", 0.0307, 0.9747, 0.3649], ["Zr", 0.441, 0.7495, 0.5014], ["Si", 0.7709, 0.6991, 0.7926], ["Zr", 0.9199, 0.3124, 0.8391], ["Si", 0.7659, 0.5232, 0.259], ["O", 0.3553, 0.4064, 0.8262], ["O", 0.2483, 0.9854, 0.6857], ["O", 0.099, 0.0785, 0.5539], ["O", 0.9452, 0.5153, 0.3835], ["O", 0.8749, 0.0784, 0.3357], ["Zr", 0.1428, 0.7817, 0.6764], ["O", 0.7751, 0.6313, 0.3009], ["O", 0.8349, 0.2394, 0.4445], ["Si", 0.0223, 0.6828, 0.8104], ["O", 0.9029, 0.7187, 0.8262], ["O", 0.7961, 0.8554, 0.7872], ["O", 0.5241, 0.4528, 0.9018], ["O", 0.5687, 0.2284, 0.3932], ["O", 0.8875, 0.4967, 0.687], ["O", 0.1753, 0.8553, 0.397], ["O", 0.3884, 0.5912, 0.6502], ["O", 0.2292, 0.7575, 0.6131], ["O", 0.0902, 0.4794, 0.3173], ["Si", 0.9372, 0.3931, 0.2925], ["Si", 0.4674, 0.3657, 0.2851], ["Si", 0.2435, 0.0742, 0.5496], ["Si", 0.5704, 0.3836, 0.635], ["O", 0.4722, 0.2515, 0.672], ["O", 0.8128, 0.2849, 0.3337], ["O", 0.5108, 0.813, 0.6966], ["O", 0.9518, 0.1494, 0.8396], ["O", 0.0484, 0.9436, 0.4569], ["O", 0.8809, 0.6757, 0.5369], ["Si", 0.4339, 0.2489, 0.3927], ["O", 0.5032, 0.528, 0.291], ["O", 0.4614, 0.6484, 0.5663], ["O", 0.3552, 0.2041, 0.5137], ["O", 0.4335, 0.0454, 0.8454], ["O", 0.1482, 0.0208, 0.807], ["Si", 0.1368, 0.9752, 0.4067], ["Si", 0.4351, 0.3653, 0.4922], ["Si", 0.5674, 0.1865, 0.825], ["O", 0.229, 0.5925, 0.5203], ["O", 0.4791, 0.8658, 0.9053], ["O", 0.4175, 0.2933, 0.3377], ["Si", 0.2028, 0.4309, 0.5248], ["Si", 0.7502, 0.5723, 0.4988], ["Zr", 0.3611, 0.8356, 0.847], ["O", 0.2243, 0.4044, 0.5817], ["O", 0.2295, 0.6545, 0.7085], ["O", 0.8049, 0.9441, 0.533], ["O", 0.9923, 0.1332, 0.4255], ["O", 0.8928, 0.4902, 0.2634], ["Si", 0.0906, 0.5147, 0.3759], ["O", 0.6725, 0.533, 0.6605], ["O", 0.7864, 0.6378, 0.7407], ["O", 0.6155, 0.3773, 0.2661], ["O", 0.057, 0.3145, 0.501], ["O", 0.761, 0.1034, 0.6924], ["O", 0.7927, 0.1558, 0.5813], ["O", 0.4802, 0.0156, 0.6559], ["O", 0.4196, 0.8471, 0.7714], ["O", 0.909, 0.2526, 0.2615], ["Si", 0.9942, 0.2704, 0.446], ["O", 0.4661, 0.3673, 0.4343], ["O", 0.7653, 0.7017, 0.4636], ["O", 0.0259, 0.4205, 0.8963], ["O", 0.5801, 0.1521, 0.7672], ["O", 0.0805, 0.6766, 0.4719], ["O", 0.1436, 0.4388, 0.7897], ["Zr", 0.958, 0.8994, 0.5199], ["Si", 0.8036, 0.1463, 0.3043], ["O", 0.7856, 0.5951, 0.2057], ["O", 0.9503, 0.7418, 0.6603], ["Zr", 0.465, 0.7903, 0.6219], ["O", 0.993, 0.3371, 0.6759], ["O", 0.5867, 0.4793, 0.5172], ["Si", 0.3056, 0.5149, 0.8083], ["O", 0.9755, 0.4925, 0.5766], ["O", 0.5387, 0.3172, 0.8257], ["Si", 0.207, 0.7583, 0.4328], ["O", 0.6452, 0.0329, 0.2881], ["O", 0.3359, 0.6358, 0.8472], ["O", 0.625, 0.5898, 0.8181], ["O", 0.6315, 0.6328, 0.3759], ["O", 0.2263, 0.6568, 0.3936], ["O", 0.3341, 0.4343, 0.496], ["O", 0.0682, 0.7106, 0.7517], ["O", 0.7152, 0.2301, 0.8516], ["Zr", 0.7703, 0.3532, 0.4117], ["Si", 0.3841, 0.5061, 0.6024], ["Zr", 0.0925, 0.6798, 0.5441], ["O", 0.5414, 0.7199, 0.4496], ["Si", 0.7173, 0.9891, 0.5693], ["O", 0.7758, 0.4624, 0.4693], ["Si", 0.9175, 0.0186, 0.3825], ["H", 0.5899, 0.0733, 0.2772], ["H", 0.7566, 0.6638, 0.2023], ["H", 0.3577, 0.2997, 0.2127], ["H", 0.613, 0.8378, 0.2983], ["H", 0.4965, 0.5152, 0.9161], ["H", 0.2369, 0.0393, 0.8203], ["H", 0.4869, 0.7865, 0.9156], ["H", 0.1121, 0.509, 0.8972]]}, "structure_after_r2scan": {"lattice_angstrom": [[11.0, 0.0, 0.0], [-5.5, 9.526, 0.0], [0.0, 0.0, 27.327]], "sites_fractional": [["Mo", 0.1481, 0.6066, 0.0588], ["S", 0.8155, 0.2737, 0.0009], ["S", 0.8148, 0.2734, 0.1154], ["Mo", 0.3152, 0.9402, 0.0579], ["S", 0.9823, 0.6067, 0.0011], ["S", 0.9811, 0.6069, 0.1156], ["Mo", 0.1482, 0.1069, 0.0581], ["S", 0.8155, 0.7737, 0.0008], ["S", 0.8154, 0.7743, 0.1147], ["Mo", 0.3152, 0.4404, 0.0584], ["S", 0.9819, 0.1075, 0.0008], ["S", 0.9819, 0.107, 0.1154], ["Mo", 0.4819, 0.774, 0.0582], ["S", 0.1489, 0.4406, 0.0016], ["S", 0.1485, 0.4397, 0.1158], ["Mo", 0.4817, 0.2729, 0.0574], ["S", 0.1485, 0.9404, 0.0008], ["S", 0.1487, 0.9404, 0.1151], ["Mo", 0.6488, 0.6063, 0.058], ["S", 0.3144, 0.2737, 0.0008], ["S", 0.3158, 0.2735, 0.1151], ["Mo", 0.8156, 0.9409, 0.0581], ["S", 0.4817, 0.6071, 0.0011], ["S", 0.4827, 0.6072, 0.1153], ["Mo", 0.6485, 0.1071, 0.0579], ["S", 0.3131, 0.7718, 0.0015], ["S", 0.3156, 0.7743, 0.1156], ["Mo", 0.8152, 0.44, 0.0582], ["S", 0.4818, 0.1062, 0.0003], ["S", 0.4818, 0.1071, 0.115], ["Mo", 0.9822, 0.7736, 0.058], ["S", 0.6498, 0.4398, 0.0008], ["S", 0.6466, 0.4379, 0.1145], ["Mo", 0.9819, 0.2736, 0.0583], ["S", 0.6494, 0.9407, 0.0012], ["S", 0.6487, 0.9408, 0.1153], ["Si", 0.6665, 0.6667, 0.3181], ["O", 0.4051, 0.61, 0.7589], ["O", 0.3524, 0.8488, 0.4642], ["Zr", 0.8526, 0.345, 0.6185], ["O", 0.3434, 0.3054, 0.247], ["O", 0.7164, 0.8221, 0.2985], ["O", 0.6739, 0.349, 0.6081], ["O", 0.779, 0.909, 0.4069], ["Si", 0.5133, 0.4549, 0.842], ["Si", 0.8253, 0.6154, 0.6867], ["O", 0.2886, 0.1286, 0.4065], ["Si", 0.3812, 0.1089, 0.653], ["O", 0.5517, 0.9309, 0.546], ["O", 0.1554, 0.774, 0.8445], ["O", 0.0923, 0.3989, 0.4042], ["Si", 0.6832, 0.7491, 0.4237], ["O", 0.9802, 0.1263, 0.7251], ["Zr", 0.0383, 0.5098, 0.7376], ["O", 0.3384, 0.1139, 0.5977], ["O", 0.8956, 0.2997, 0.7586], ["O", 0.6705, 0.9171, 0.6198], ["Si", 0.92, 0.2257, 0.7104], ["Zr", 0.5825, 0.0393, 0.7171], ["Si", 0.3938, 0.7347, 0.7343], ["O", 0.1657, 0.9136, 0.5399], ["O", 0.4616, 0.4261, 0.6038], ["O", 0.9534, 0.5258, 0.8048], ["Zr", 0.9786, 0.0438, 0.7908], ["O", 0.0333, 0.9871, 0.366], ["Zr", 0.446, 0.7638, 0.5007], ["Si", 0.7698, 0.7111, 0.7912], ["Zr", 0.9218, 0.3272, 0.8374], ["Si", 0.763, 0.5249, 0.2582], ["O", 0.3567, 0.4243, 0.8272], ["O", 0.244, 0.0055, 0.6852], ["O", 0.0994, 0.0917, 0.5525], ["O", 0.9491, 0.5293, 0.3828], ["O", 0.8842, 0.1008, 0.3398], ["Zr", 0.1501, 0.802, 0.6766], ["O", 0.7885, 0.6303, 0.3035], ["O", 0.8372, 0.253, 0.4423], ["Si", 0.0237, 0.698, 0.8087], ["O", 0.9043, 0.7346, 0.8242], ["O", 0.7915, 0.8663, 0.7849], ["O", 0.5295, 0.4586, 0.901], ["O", 0.5724, 0.2466, 0.39], ["O", 0.8842, 0.5035, 0.6872], ["O", 0.1764, 0.8633, 0.3962], ["O", 0.3906, 0.605, 0.6502], ["O", 0.2381, 0.7741, 0.6127], ["O", 0.0923, 0.496, 0.315], ["Si", 0.9415, 0.4044, 0.2892], ["Si", 0.4704, 0.3848, 0.2851], ["Si", 0.2444, 0.0875, 0.5495], ["Si", 0.5731, 0.3983, 0.6342], ["O", 0.4744, 0.2693, 0.6722], ["O", 0.8157, 0.2998, 0.331], ["O", 0.5176, 0.8309, 0.6957], ["O", 0.9509, 0.1619, 0.8356], ["O", 0.0549, 0.9531, 0.4574], ["O", 0.8834, 0.6856, 0.5375], ["Si", 0.4351, 0.2631, 0.3912], ["O", 0.5212, 0.551, 0.2922], ["O", 0.465, 0.6629, 0.5663], ["O", 0.3566, 0.2161, 0.5132], ["O", 0.4339, 0.0634, 0.8413], ["O", 0.1469, 0.0323, 0.7999], ["Si", 0.1409, 0.9853, 0.4067], ["Si", 0.4372, 0.3773, 0.4918], ["Si", 0.5685, 0.2037, 0.8211], ["O", 0.2343, 0.6081, 0.5204], ["O", 0.4759, 0.8882, 0.9062], ["O", 0.4143, 0.3112, 0.3375], ["Si", 0.2066, 0.4461, 0.5245], ["Si", 0.7539, 0.5848, 0.4989], ["Zr", 0.3636, 0.855, 0.8465], ["O", 0.2269, 0.4187, 0.5813], ["O", 0.2389, 0.6781, 0.7088], ["O", 0.8043, 0.9529, 0.5337], ["O", 0.9973, 0.1443, 0.4292], ["O", 0.8913, 0.4924, 0.2572], ["Si", 0.0923, 0.5258, 0.3741], ["O", 0.6775, 0.5493, 0.6582], ["O", 0.7861, 0.6484, 0.7397], ["O", 0.6124, 0.3818, 0.2669], ["O", 0.0602, 0.3356, 0.4996], ["O", 0.7677, 0.1508, 0.6831], ["O", 0.7962, 0.1722, 0.5781], ["O", 0.4742, 0.0282, 0.6569], ["O", 0.4309, 0.8688, 0.7712], ["O", 0.9185, 0.2616, 0.2614], ["Si", 0.9968, 0.2844, 0.4451], ["O", 0.4659, 0.3785, 0.4338], ["O", 0.7705, 0.7183, 0.4656], ["O", 0.0265, 0.4319, 0.8947], ["O", 0.5829, 0.17, 0.7631], ["O", 0.0831, 0.6884, 0.4727], ["O", 0.1475, 0.4552, 0.7884], ["Zr", 0.9591, 0.9099, 0.5197], ["Si", 0.8122, 0.1599, 0.3047], ["O", 0.7538, 0.5935, 0.2071], ["O", 0.9557, 0.7518, 0.6597], ["Zr", 0.4619, 0.8023, 0.6216], ["O", 0.0119, 0.3638, 0.676], ["O", 0.5896, 0.4908, 0.5166], ["Si", 0.3092, 0.5331, 0.8078], ["O", 0.9795, 0.5066, 0.579], ["O", 0.539, 0.3335, 0.8215], ["Si", 0.208, 0.7675, 0.4329], ["O", 0.6582, 0.0361, 0.2888], ["O", 0.338, 0.6558, 0.8457], ["O", 0.6259, 0.6047, 0.8181], ["O", 0.6501, 0.6482, 0.377], ["O", 0.2274, 0.6648, 0.3943], ["O", 0.3369, 0.4472, 0.4959], ["O", 0.0695, 0.7255, 0.7498], ["O", 0.7163, 0.2458, 0.8474], ["Zr", 0.7731, 0.3681, 0.4099], ["Si", 0.3866, 0.52, 0.6023], ["Zr", 0.096, 0.6911, 0.5454], ["O", 0.5425, 0.7284, 0.4485], ["Si", 0.7182, 0.0039, 0.5686], ["O", 0.779, 0.477, 0.4678], ["Si", 0.9232, 0.0334, 0.385], ["H", 0.5975, 0.0603, 0.2712], ["H", 0.8205, 0.6902, 0.2001], ["H", 0.3581, 0.3225, 0.2124], ["H", 0.6553, 0.8611, 0.2956], ["H", 0.5038, 0.5171, 0.9193], ["H", 0.2365, 0.0618, 0.8151], ["H", 0.4871, 0.8124, 0.9184], ["H", 0.1145, 0.5159, 0.9008]]}, "definitions": "The barrier for holes is the channel's valence edge less the insulator's, and that for electrons is the insulator's conduction edge less the channel's. By our own rule, the glass's valence edge passes over one filled level for every 20 anions, which in oxides usually puts it 0.2 to 0.7 eV under the highest, and with nitrogen can put it further. Its conduction edge passes over up to as many empty levels that are spread over fewer than ten atoms.", "run_times": ["r²SCAN and HSE06 on the channel in our DFT code, 2 runs (3 to 12 atoms): 8 to 30 s each on 16 vCPUs (AMD EPYC, Intel Xeon).", "melt, quench and vibrations of the glass with PET-MAD, 6 runs (111 atoms): 1,100 to 2,789 s each on 4 vCPUs (AMD EPYC, Intel Xeon).", "r²SCAN relaxation of the glass in our DFT code, 6 runs (111 atoms): 137 to 367 s each on 16 vCPUs (AMD EPYC, Intel Xeon).", "levels of the glass in our DFT code, once with HSE06 and twice with dielectric-dependent PBE0, 6 runs (111 atoms): 236 to 490 s each on 16 vCPUs (AMD EPYC, Intel Xeon).", "melt and quench of the film with PET-MAD, 16 runs (132 atoms): 725 to 1,643 s each on 4 vCPUs (AMD EPYC, Intel Xeon).", "relaxation of the sheet on the film with PET-MAD and D3, 16 runs (168 atoms): 582 to 965 s each on 4 vCPUs (AMD EPYC).", "r²SCAN+rVV10 relaxation of the stack in our DFT code, 16 runs (168 atoms): 53 to 144 s each on 16 vCPUs (AMD EPYC, Intel Xeon)."]}